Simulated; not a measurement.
{"formula": "Tl2UZr2Se6", "space_group": "C2/m", "property": "plasma frequency and Fermi velocity", "method": {"name": "r²SCAN+rVV10", "program": "The DFT code and BoltzTraP2 26.3.1", "known_error": "In our tests on 28 metals, its plasma frequencies missed the measured ones by 13% in the median and were mostly too high, most of all in the magnets Fe and FeSn, at 1.7 and 2.6 times the measured."}, "notes": ["BoltzTraP2 interpolated the bands from 534 irreducible k-points. The sums over the Fermi surface are at 300 K, without spin–orbit coupling. The plasma frequency is Drude's, unscreened. All electrons are taken to have one mean free path λ, which isn't calculated. Correlations that make electrons heavier are left out.", "In reality an actinide's 5f bands are much changed by spin–orbit coupling and by correlation, which are left out, so these figures are only a rough guide wherever those bands reach the Fermi level.", "These are the figures of the magnetic order that is given, and can change much with that order.", "The remaining notes are on the crystal's structure and ground state.", "A partly filled 5f shell has several states in r²SCAN, and a calculation can end in one that is up to 0.1 eV per atom above the lowest, with another gap and another ranking of the magnetic orders. In our tests, r²SCAN's volumes for metals with moments on uranium ran from 4% too small to 7% too large.", "DFT can miss strong correlation in the 5f bands of uranium, so the real states at the Fermi level may be quite different.", "r²SCAN+rVV10 can give a metal moments that are too large, or that the real one lacks, and can choose the wrong order."], "caution": "The crystal's structure or ground state is in some doubt; see the notes after the results.", "structure": {"cell": {"a": 6.774, "b": 11.781, "c": 8.149, "beta": 105.41}, "sites": [["Tl", "4g", 0, 0.1597, 0], ["U", "2c", 0, 0, 0.5], ["Zr", "4h", 0, 0.3329, 0.5], ["Se", "4i", 0.2884, 0, 0.2943], ["Se", "8j", 0.241, 0.1754, 0.7055]], "relaxed_in": "r²SCAN+rVV10", "starting_structure": "a calculated one from the Alexandria database"}, "values": {"plasma_frequency_eV": 1.84, "rms_fermi_velocity_1e5_m_per_s": 3.09, "resistivity_times_mean_free_path_1e-16_ohm_m2": 48.1, "lowest_plasma_frequency_eV": 0.65, "highest_plasma_frequency_eV": 2.33, "resistivity_times_mean_free_path_along_best_axis_1e-16_ohm_m2": 30.3, "resistivity_times_mean_free_path_along_worst_axis_1e-16_ohm_m2": 251, "spin_polarisation_of_current_percent": 60}, "ground_state": {"method": "r²SCAN+rVV10", "program": "dft", "energy_above_hull_meV_per_atom": 39, "magnetic_order": "ferromagnetic", "kind_of_order_is_decided_in_this_method": false}, "notes_on_the_results": {"notes": ["The plasma frequency is 2.33 eV along a, 2.06 along b and 0.65 normal to the ab plane, with a root mean square of 1.84.", "The resistivity times λ is 30.3 × 10⁻¹⁶ Ω m² along a, 39.3 along b and 251 normal to the ab plane, with a harmonic mean of 48.1.", "The mean plasma frequency is 1.64 eV for the majority spin and 0.82 eV for the minority spin, which add in squares. In these sums the two spins have 0.21 and 0.17 states per eV and atom, with root-mean-square velocities of 3.73 and 2.06 × 10⁵ m/s. With one relaxation time, the current's spin polarisation is 60%, in favour of the majority spin.", "The remaining notes are on the crystal's structure and ground state.", "The ground state's moments on uranium are the spins alone, without the orbital moments that spin–orbit coupling brings. The real moments on uranium, and their order, may be quite different, and in many such metals they vanish.", "The magnetic order is undecided, since the lowest states are too close to rank with confidence."]}, "run_times": {"this_property": ["r²SCAN+rVV10 single point with band energies, 5 runs (11 atoms, 360 k-points, spin-polarised): from 3.1 min (bands at 185 k-points) to 8.2 min (bands at 534 k-points) on 16 vCPUs (Intel Xeon), summing to 26 min.", "BoltzTraP2, band interpolation and Boltzmann transport, 3 runs (11 atoms): from 4 s (6 bands, 72 irreducible k-points) to 5 s (7 bands, 534 irreducible k-points) on 4 vCPUs (AMD EPYC), summing to 13 s.", "Together these used 6.9 vCPU-hours."]}}